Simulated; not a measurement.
{"formula": "Ca2CrNbO6", "space_group": "P2_1/c", "property": "Bader charges", "method": {"name": "r²SCAN+U (U = 1 eV on Cr), with Bader's analysis of the density", "program": "our DFT code", "known_error": "In our tests on over 100 crystals, our DFT code's and VASP's mean charges of an element differed by 0.01 e in the median, and by about 0.3 e at most, in perchlorates, where our DFT code's match a calculation with all the electrons."}, "notes": ["A Bader charge is not an oxidation state: in a salt it's usually smaller, and in an alloy it also counts how the atoms share the space.", "Our own script averages the atoms' charges, and gives any maximum of the density on a bond between two like atoms of a non-metal or metalloid to those atoms.", "The remaining notes are on the crystal's structure and ground state.", "In our tests on oxides, the gap in r²SCAN with a U missed measured ones by 0.5 eV on average, and was about as often too wide as too narrow.", "r²SCAN+U can choose the wrong magnetic order, or give one to a crystal that really has none."], "structure": {"cell": {"a": 5.403, "b": 5.518, "c": 9.389, "beta": 124.92}, "sites": [["Ca", "4e", 0.238, 0.0463, 0.7486], ["Cr", "2a", 0, 0, 0], ["Nb", "2d", 0.5, 0, 0.5], ["O", "4e", 0.1636, 0.2072, 0.4573], ["O", "4e", 0.249, 0.7086, 0.455], ["O", "4e", 0.3341, 0.0235, 0.25]], "relaxed_in": "r²SCAN+U (U = 1 eV on Cr)", "starting_structure": "a calculated one from the Open Quantum Materials Database"}, "values": {"mean_charges_e": {"Ca": 1.6, "Cr": 1.9, "Nb": 2.83, "O": -1.32}, "mean_basin_volumes_Å3": {"Ca": 11.4, "Cr": 7.6, "Nb": 8.7, "O": 12.6}}, "ground_state": {"method": "r²SCAN+U", "program": "our DFT code", "energy_above_hull_meV_per_atom": 0, "magnetic_order": "antiferromagnetic"}, "run_times": {"this_property": ["Our DFT code, r²SCAN+U single point with Bader charges (20 atoms, 200 k-points, spin-polarised): 41 s on 16 vCPUs (AMD EPYC)."]}}